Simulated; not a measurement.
{"formula": "VPd3Pt4", "space_group": "I4/mmm", "property": "plasma frequency and Fermi velocity", "method": {"name": "r²SCAN", "program": "The DFT code and BoltzTraP2 26.3.1", "known_error": "In our tests on 28 metals, its plasma frequencies missed the measured ones by 13% in the median and were mostly too high, most of all in the magnets Fe and FeSn, at 1.7 and 2.6 times the measured."}, "notes": ["BoltzTraP2 interpolated the bands from 7488 irreducible k-points. The sums over the Fermi surface are at 300 K, without spin–orbit coupling. The plasma frequency is Drude's, unscreened. All electrons are taken to have one mean free path λ, which isn't calculated. Correlations that make electrons heavier are left out.", "These are the figures of the magnetic order that is given, and can change much with that order.", "The remaining notes are on the crystal's structure and ground state.", "r²SCAN can give a metal moments that are too large, or that the real one lacks, and can choose the wrong order."], "caution": "The crystal's structure or ground state is in some doubt; see the notes after the results.", "structure": {"cell": {"a": 3.896, "c": 15.641}, "sites": [["V", "2a", 0, 0, 0], ["Pd", "2b", 0, 0, 0.5], ["Pd", "4e", 0, 0, 0.2517], ["Pt", "8g", 0, 0.5, 0.1196]], "relaxed_in": "r²SCAN", "starting_structure": "a calculated one from the Alexandria database"}, "values": {"plasma_frequency_eV": 3.58, "rms_fermi_velocity_1e5_m_per_s": 2.38, "resistivity_times_mean_free_path_1e-16_ohm_m2": 10.8, "lowest_plasma_frequency_eV": 2.6, "highest_plasma_frequency_eV": 3.99, "resistivity_times_mean_free_path_along_best_axis_1e-16_ohm_m2": 9.21, "resistivity_times_mean_free_path_along_worst_axis_1e-16_ohm_m2": 16.8}, "ground_state": {"method": "r²SCAN", "program": "dft", "energy_above_hull_meV_per_atom": 9, "magnetic_order": "antiferromagnetic"}, "notes_on_the_results": {"notes": ["The plasma frequency is 3.99 eV in the ab plane and 2.60 along c, with a root mean square of 3.58. On their own k-mesh, these sums have 1.29 states per eV and atom at the Fermi level.", "The resistivity times λ is 9.21 × 10⁻¹⁶ Ω m² in the ab plane and 16.8 along c, with a harmonic mean of 10.8.", "The remaining notes are on the crystal's structure and ground state.", "Another structure of this formula, one built by analogy with a form of Pd₃Pt₄Cu, in space group C2/m, lies 8 meV per atom below the crystal."]}, "run_times": {"this_property": ["r²SCAN single point with band energies, 53 runs (16 atoms, 400 k-points, spin-polarised): from 37 s (bands at 156 k-points) to 5.0 min (bands at 288 k-points) on 16 vCPUs, summing to 77 min.", "BoltzTraP2, band interpolation and Boltzmann transport, 5 runs (16 atoms, 34 bands): from 6 s (62 irreducible k-points) to 49 s (2,621 irreducible k-points) on 4 vCPUs (Intel Xeon), summing to 82 s.", "BoltzTraP2, band interpolation and Boltzmann transport (16 atoms, 34 bands, 7,488 irreducible k-points): 3.8 min on 32 vCPUs (AMD EPYC).", "Together these used 23 vCPU-hours."]}}